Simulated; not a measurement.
{"formula": "RbK2AsBr6", "space_group": "R3", "property": "effective masses", "method": {"name": "r²SCAN+rVV10 without spin–orbit coupling or phonons, as the bare bands' conductivity masses, averaged over each edge's carriers at 300 K", "program": "The DFT code and BoltzTraP2 26.3.1", "known_error": "We have no test on bands as narrow as its holes', whose masses depend strongly on the functional, and whose real carriers often hop as small polarons, while in our tests the electrons' masses of 12 semiconductors were 8% off HSE06's."}, "notes": ["A carrier's mass is the harmonic mean over directions.", "The distance to the next band is the least at one k-point, among the states within 0.1 eV of the edge.", "A density-of-states mass gives the effective density of states at 300 K, and can lie under the conductivity mass where a band isn't parabolic.", "Coordinates of k are in the reciprocal axes of the conventional cell.", "The remaining notes are on the crystal's structure and ground state.", "The gap of a halide in r²SCAN+rVV10 is typically 25 to 35% too narrow, by our tests."], "values": {"electron_mass_mₑ": 1.7, "electron_masses_by_direction_mₑ": {"in the ab plane": 1.9, "along c": 1.3}, "electron_density_of_states_mass_mₑ": 3.5, "effective_density_of_conduction_states_at_300_K_per_cm3": 1.7e+20, "conduction_bottom_at": "zone-boundary point k = (0.5, 0, 0.5)", "distance_to_the_next_conduction_band_eV": 0.1, "hole_mass_mₑ": 6.4, "hole_masses_by_direction_mₑ": {"in the ab plane": 6.9, "along c": 5.7}, "hole_density_of_states_mass_mₑ": 4.8, "effective_density_of_valence_states_at_300_K_per_cm3": 2.6e+20, "valence_top_at": "zone-boundary point k = (0, 0, 1.5)", "distance_to_the_next_valence_band_eV": 0.42}, "structure": {"cell": {"a": 7.991, "c": 19.768}, "sites": [["Rb", "3a", 0, 0, 0], ["K", "3a", 0, 0, 0.2075], ["K", "3a", 0, 0, 0.7238], ["As", "3a", 0, 0, 0.5112], ["Br", "9b", 0.0152, 0.7435, 0.5911], ["Br", "9b", 0.0749, 0.3687, 0.1026]], "relaxed_in": "r²SCAN+rVV10", "starting_structure": "a calculated one from the Alexandria database"}, "ground_state": {"method": "r²SCAN+rVV10", "program": "dft", "energy_above_hull_meV_per_atom": 73, "magnetic_order": "none"}, "run_times": {"this_property": ["r²SCAN+rVV10 single point with band energies (10 atoms, 3×3×3 k-mesh, bands at 30 k-points): 27 s on 4 vCPUs (Intel Xeon).", "r²SCAN+rVV10 single point with band energies, 4 runs (10 atoms, 3×3×3 k-mesh): from 21 s (bands at 227 k-points) to 66 s (bands at 320 k-points) on 16 vCPUs (Intel Xeon), summing to 2.5 min.", "BoltzTraP2, band interpolation and Boltzmann transport (10 atoms, 4 bands, 482 irreducible k-points): 4 s on 4 vCPUs (Intel Xeon).", "Together these used 42 vCPU-minutes."]}}